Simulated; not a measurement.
{"formula": "MgZnO2", "space_group": "R-3m", "property": "doping limits", "method": {"name": "r²SCAN supercells of the charged native defects, at one k-point, corrected for their size, and set against HSE06's band edges", "program": "VASP 6.6.1, with our DFT code for the band edges and the permittivity, and pydefect 0.10.1 for the correction", "known_error": "Where two crystals' limits differed by 0.75 eV or more, the one with the lower value had reached the higher measured carrier density in 26 of 26 p-type pairs, mostly against three oxides, and 36 of 47 n-type ones, and in wide gaps the limits can be too hopeful by 0.7 eV or more."}, "notes": ["The limits are from vacancies of Mg, Zn and O; interstitial Mg, Zn and O; the antisites O on Mg, O on Zn, Mg on O and Zn on O. Net charges are in brackets, with any spin. With its electrons paired, each is taken at its usual charges, or, if it has none, at growing charges of both signs, up to one that is too great for it, and beyond 4 only as far as its ions' full charges lead. Unpaired electrons are tried where one of those states has a level for them. A listed state needn't be the defect's stable one anywhere in the gap, and at a high charge may include carriers that the host traps beside it. The supercell has 80 atoms, and its images lie 9.9 Å apart. There, at one mean-value k-point, away from Γ, VASP relaxed 63 defect structures with PBEsol, and then, with r²SCAN, each defect's best at each charge that it held. A relaxation stops, often at its first step in the second functional, once it is predicted to gain under 4 meV more in the first or 8 meV in the second, and that gain is counted. One that runs out of steps may have up to 50 meV left. The size correction (after Kumagai and Oba) uses a static permittivity of 14.0 to 16.5 by axis.", "A limit is the Fermi level at which the first of these native defects costs nothing, and says nothing of whether a dopant dissolves or is shallow.", "The remaining notes are on the crystal's structure and ground state.", "The gap in r²SCAN is typically 20 to 30% too narrow, by our tests."], "caution": "Some of these results are doubtful; see the notes after them.", "structure": {"cell": {"a": 3.001, "c": 14.626}, "sites": [["Mg", "3a", 0, 0, 0], ["Zn", "3b", 0, 0, 0.5], ["O", "6c", 0, 0, 0.2523]], "relaxed_in": "r²SCAN", "starting_structure": "a calculated one from the Alexandria database"}, "values": {"host_band_gap_eV": 4.47, "p_type_limit_above_valence_band_eV": 0.54, "n_type_limit_below_conduction_band_eV": 0.58, "growth_for_these_limits": "the best for each doping"}, "ground_state": {"method": "r²SCAN", "program": "our DFT code", "energy_above_hull_meV_per_atom": 50, "magnetic_order": "none"}, "notes_on_the_results": {"notes": ["Aligned by the mean electrostatic potential, HSE06's valence-band top lies 0.92 eV below r²SCAN's, and its conduction-band bottom 0.19 eV above r²SCAN's, whose gap is 3.36 eV with the supercell's settings. The chemical potentials are bounded by the crystal's competing phases, calculated in our DFT code with r²SCAN at 0 K, and by O₂ at 1000 K and 1 bar, with free energies from CODATA and the NIST-JANAF tables. Any lower form of its own formula is ignored. These energies put the crystal 50 meV per atom above its competing phases of other formulas, so it is taken as level with them, which narrows the chemical potentials' range or fixes them.", "p-type limit: 0.54 eV, counted from the valence-band top into the gap. With the Fermi level there, the O vacancy (2+) costs nothing. This is with chemical potentials, counted from the elements at 0 K, of −4.85 eV for Mg, −2.17 eV for Zn and −1.10 eV for O, in equilibrium with O₂ gas at 1000 K and 1 bar, solid MgO from the Materials Project and solid ZnO from the Materials Project.", "In that growth, with the Fermi level at the valence-band top, the formation energies, in the order in which the donors would pin it, are −1.09 eV for the O vacancy (2+), 0.51 eV for Mg on O (4+), 1.29 eV for Zn on O (4+), 0.94 eV for interstitial Zn (2+), 2.18 eV for Zn on O (3+, spin 1/2), 2.83 eV for Mg on O (3+, spin 1/2), 2.02 eV for interstitial Mg (2+), 1.59 eV for the O vacancy (+, spin 1/2), 3.71 eV for Zn on O (2+), 4.86 eV for O on Zn (2+), 6.52 eV for Mg on O (2+), 7.74 eV for O on Mg (2+), 5.37 eV for interstitial Zn (+, spin 1/2), 6.63 eV for interstitial Mg (+, spin 1/2) and 7.89 eV for Zn on O (+, spin 1/2). Around the O vacancy (2+), its 3 nearest Mg (at first 2.10 Å away) move about 0.15 Å outwards, and its 3 nearest Zn (at first 2.14 Å away) move about 0.15 Å outwards.", "n-type limit: 0.58 eV, counted from the conduction-band bottom into the gap. With the Fermi level there, the Zn vacancy (2−) costs nothing. This is with chemical potentials, counted from the elements at 0 K, of −2.67 eV for Mg, 0.00 eV for Zn and −3.27 eV for O, in equilibrium with elemental Zn, solid MgO from the Materials Project and solid ZnO from the Materials Project.", "In that growth, with the Fermi level at the conduction-band bottom, the formation energies, in the order in which the acceptors would pin it, are −1.16 eV for the Zn vacancy (2−), −1.04 eV for the Mg vacancy (2−), 4.28 eV for O on Zn (4−), 4.89 eV for O on Mg (4−), 4.28 eV for O on Zn (3−, spin 1/2), 4.58 eV for O on Mg (3−, spin 1/2), 4.27 eV for interstitial O (2−), 4.29 eV for O on Zn (2−), 4.38 eV for O on Mg (2−), 10.18 eV for Zn on O (4−), 9.08 eV for Zn on O (3−, spin 1/2), 8.29 eV for Zn on O (2−), 5.10 eV for interstitial O (−, spin 1/2), 12.14 eV for Mg on O (2−), 6.86 eV for O on Zn (−, spin 1/2), 6.97 eV for O on Mg (−, spin 1/2), 7.92 eV for Zn on O (−, spin 1/2) and 11.58 eV for Mg on O (−, spin 1/2). Where a defect costs more at a greater charge, by these energies it never takes that charge with the Fermi level in the gap. Around the Zn vacancy (2−), its 6 nearest O (at first 2.14 Å away) move about 0.1 Å outwards.", "HSE06 often falls short in a gap this wide. DD-RSH-CAM, a hybrid whose exact exchange follows the crystal's screening in r²SCAN, puts the band edges 6.0 eV apart, by our DFT code and without spin–orbit coupling. In oxides that is often 0.5 eV or more too wide. With its edges in place of HSE06's, the same defects would give a p-type limit of 1.82 eV and an n-type limit of 0.89 eV. In our tests on four oxides and nitrides, published n-type limits lay within about 0.2 eV of DD-RSH-CAM's, and three p-type ones between the two hybrids'.", "O on Mg (4+), O on Mg (+), O on Mg (3+), O on Zn (4+), O on Zn (+) and O on Zn (3+) are left out, since each doesn't hold that charge here, and takes electrons from the valence band or from distant atoms. Mg on O (4−) and Mg on O (3−) are left out, since each doesn't hold that charge here, and gives electrons to the conduction band or to distant atoms. Whether a defect holds a charge was tested only in PBEsol or r²SCAN, so a state that is left out might be held with the Fermi level between r²SCAN's band edge and HSE06's. The p-type limit lies beyond r²SCAN's own band edge, so such a state could pin the Fermi level sooner. A hole or an electron in a wide orbital that is made of a band's own states is taken to move with that band's edge from r²SCAN to HSE06. The formation energies above include that change, which is 0.19 eV for interstitial Mg (+, spin 1/2), 0.19 eV for interstitial Zn (+, spin 1/2) and 3.67 eV for O on Mg (2+)."]}, "run_times": {"this_property": ["Our DFT code, r²SCAN single point (4 atoms, 256 k-points): 5 s on 4 vCPUs (AMD EPYC).", "Our DFT code, HSE06 single point with band energies (4 atoms, 196 k-points, bands at 2 k-points): 9 s on 16 vCPUs (AMD EPYC).", "Our DFT code, r²SCAN single point with band energies (4 atoms, 500 k-points, bands at 4 k-points): 3 s on 4 vCPUs (AMD EPYC).", "Our DFT code, r²SCAN DFPT Γ-point phonons, permittivity and Born charges with their ground state (4 atoms, 256 k-points, further k-points of its own for the field's response): 10 s on 4 vCPUs (AMD EPYC).", "pydefect, finite-size charge corrections, 97 runs: 2 to 3 s each on 4 vCPUs, summing to 3.4 min.", "Our DFT code, r²SCAN DFPT permittivity and Born charges with their ground state (4 atoms, 256 k-points, further k-points of its own for the field's response): 11 s on 4 vCPUs (AMD EPYC).", "Our DFT code, RPA@r²SCAN dielectric matrix at one q-point with its ground state (4 atoms, 16 k-points, 341 empty bands, 150 eV screening cutoff): 3 s on 4 vCPUs (AMD EPYC).", "Our DFT code, DD-RSH-CAM single point (4 atoms, 196 k-points): 8 s on 16 vCPUs (AMD EPYC).", "Our DFT code, DD-RSH-CAM's screened stand-in single point with band energies (4 atoms, 196 k-points, bands at 2 k-points): 15 s on 16 vCPUs (AMD EPYC).", "Its runs, timed or not, include those on the perfect crystal, and any on an element, but not those behind its hull of competing phases."]}}